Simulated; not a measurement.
{"formula": "Ta2Nb5Mo", "space_group": "I4/mmm", "property": "optical response and colour of a metal", "method": {"name": "r²SCAN", "program": "dft", "known_error": "In our tests on 21 metals, its reflectance near 633 nm missed the measured one by 4 percentage points in the median, but by 19 to 28 in copper, TiN and AuAl₂, and in an earlier test by 38 in VN."}, "notes": ["The spectrum is that of independent particles, without local fields or spin–orbit coupling. The free electrons' damping isn't calculated, but taken as 0.1 eV. The transitions between bands are smeared by 0.1 eV, and their lifetimes, which would smooth peaks and dips, are left out.", "A reflectance is a flat surface's at normal incidence, and the colour is that of its mirror reflection in daylight. They and ε are means over polarisations. The film is free-standing and has that mean ε, and the sunlight is AM1.5G. The sphere is far smaller than the wavelength, and a value for a range is a mean over photon energy.", "The lowest plasmon is taken as the first energy at which ε₁ rises through zero with an ε₂ under 2, or under 5 if that zero is sharp. The strongest peak of energy loss can lie far higher. Over 8 eV ε₁ often grazes zero, so the plasmon can be many eV wide, and another zero could have counted. Its energy hasn't been tested against measurement."], "values": {"unscreened_plasma_energy_of_free_electrons_eV": 7.36, "least_unscreened_plasma_energy_over_polarisations_eV": 6.76, "polarisation_of_plasmon_and_onset": "across c", "lowest_plasmon_eV": 11.47, "interband_onset_eV": null, "reflectance_percent": {"450 nm": 55, "550 nm": 54, "633 nm": 56, "650 nm": 56}, "permittivity_at_633_nm": {"ε1": -1.8, "ε2": 20}, "interband_ε2": {"0.5 eV": 75, "0.75 eV": 24, "1 eV": 13, "1.25 eV": 12, "1.5 eV": 15, "2 eV": 20, "3 eV": 20, "5 eV": 22}, "plasmonic_quality_−ε1/ε2_at_633_nm": 0.09, "colour_CIELAB": {"L*": 79, "a*": 1, "b*": -1, "C*": 1}, "sunlight_absorbed_by_an_opaque_piece_percent": 32, "daylight_through_a_10_nm_film_percent": 21, "width_of_hyperbolic_range_eV": 0.0, "absorption_of_a_small_sphere_in_water_um2_per_um3": {"400 to 700 nm": 12, "700 to 1350 nm": 4.8}, "mean_interband_ε2_from_800_to_2500_nm": 22}, "structure": {"cell": {"a": 4.635, "c": 13.159}, "sites": [["Ta", "4e", 0, 0, 0.2493], ["Nb", "2a", 0, 0, 0], ["Nb", "8g", 0, 0.5, 0.122], ["Mo", "2b", 0, 0, 0.5]], "relaxed_in": "r²SCAN", "starting_structure": "a calculated one from the Alexandria database"}, "ground_state": {"method": "r²SCAN", "program": "dft", "energy_above_hull_meV_per_atom": 28, "magnetic_order": "none"}, "notes_on_the_results": {"notes": ["The free electrons' plasma energy is 7.36 eV (7.6 across c and 6.8 along c). The plasmon is given for light polarised across c, where the crystal conducts best. That polarisation's ε₁ first rises through zero at 2.38 eV, but with an ε₂ of 21 that is too damped to count as a plasmon. The lowest zero that is sharp, or has little loss, is the plasmon at 11.47 eV.", "Up to 8 eV, the mean ε₂ of the transitions between bands has local peaks of 21 at 2.7 eV and 22 at 5.0 eV. For light polarised across c, the ε₂ of the transitions between bands is already over 1 at 0.3 eV, the lowest energy that is looked at, so no onset is given. A clear window, in which it stays under 1 just above the plasmon, is looked for only where the plasmon lies under 5 eV.", "The absorption of a small sphere of it in water has no strong, clear peak between 0.5 and 5 eV. The sphere's plasmon needs ε₁ near −3.5 and a small ε₂.", "From 2.15 eV to 2.38 eV, ε₁ is negative for one polarisation and positive for another, and that is the widest of several such stretches. But to count as hyperbolic it has to be larger in size than ε₂ in both, and no such range is 0.05 eV wide. Within that stretch it comes nearest at 2.27 eV, where ε is −0.43 + 20i across c and 0.45 + 21i along c."]}, "run_times": {"this_property": ["r²SCAN single point with independent-particle optics (8 atoms, 400 k-points, 200-point k-mesh for the optics, 138 bands, k·p interpolation between the k-points): 64 s on 4 vCPUs (AMD EPYC)."]}}